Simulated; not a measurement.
{"formula": "Nd2TeS2", "space_group": "P-3m1", "property": "relaxed structure and formation energy", "method": {"name": "r²SCAN+rVV10", "program": "our DFT code", "known_error": "On compounds with a large volume per atom in our tests, it missed measured formation enthalpies by 0.06 eV per atom and volumes by 1.7% on average. Its competing phases and elements may have used one too. Put on one zero, their energies agreed within 0.13 meV per atom in nine of ten, but about one magnetic run in fifty ended in another state."}, "notes": ["A learned potential took the relaxation's first steps, and DFT finished it. No distortion of lower symmetry was looked for, except any that an order of spins or orbitals brings, so the crystal may be unstable against one.", "The values with spin–orbit coupling rest on a further run, with no atom moved. All the others leave it out. In our tests on six compounds, our DFT code and VASP differed by 0.01 eV per atom on average in the coupling's effect on the formation energy.", "The hull is built from a list of measured and predicted phases of these elements, in the same method. Most of those were relaxed by a learned potential and then loosely by DFT, which in a few left the potential's cell as it was.", "The formation energy is relative to double hcp Nd, trigonal Te and orthorhombic S₈.", "Nd is calculated as trivalent, with its 4f electrons held in the core, so their moment and levels are left out. Its PAW file is pslibrary's, regenerated with an added f projector that was set by agreement with VASP.", "Holding 4f in the core leaves false steps in formation energy from one lanthanide to the next. The energy above the hull mostly cancels these steps. A frozen 4f shell overstates the lanthanides' contraction. In our r²SCAN tests against measured cells, insulators' volumes were typically 2% too large with Pr or Nd and 1 to 2% too small with Dy to Tm, against 0.5% too large with Y, La or Lu.", "The gap in r²SCAN+rVV10 is typically 20 to 30% too narrow, by our tests.", "Its values with spin–orbit coupling are our DFT code's without it, plus the changes that VASP finds in r²SCAN, since our DFT code can't add it with our PAW files that hold 4f electrons in the core."], "structure": {"cell": {"a": 4.629, "c": 7.744}, "sites": [["Nd", "2d", "1/3", "2/3", 0.2662], ["Te", "1a", 0, 0, 0], ["S", "2d", "1/3", "2/3", 0.6353]], "relaxed_in": "r²SCAN+rVV10", "before_relaxation": {"source": "a measured one from the Crystallography Open Database", "space_group": "P-3m1", "cell": {"a": 4.611, "c": 7.695}, "sites": [["Nd", "2d", "1/3", "2/3", 0.2659], ["Te", "1a", 0, 0, 0], ["S", "2d", "1/3", "2/3", 0.6363]]}}, "values": {"formation_energy_eV_per_atom": -2.191, "energy_above_hull_meV_per_atom": 2, "band_gap_eV": 1.86, "gap_is_direct": false, "least_direct_gap_eV": 2.27, "density_g_per_cm3": 5.55, "volume_Å3_per_atom": 28.74, "magnetic_order_without_4f_moments": "none", "formation_energy_with_spin_orbit_eV_per_atom": -2.181, "band_gap_with_spin_orbit_eV": 1.76, "least_direct_gap_with_spin_orbit_eV": 2.17, "dimensions_of_bonding": 3, "is_polar": false, "nearest_neighbours_Å": {"Nd–S": 2.78, "Nd–Te": 3.38}, "neighbours": {"Nd": "4 S (3 at 2.78 and 1 at 2.86 Å) and 3 Te at 3.38 Å", "Te": "6 Nd at 3.38 Å", "S": "4 Nd (3 at 2.78 and 1 at 2.86 Å)"}, "lowest_mixture_of_other_formulas": [{"formula": "Nd2S3", "space_group": "Pnma", "share_of_atoms": 0.667, "formation_energy_eV_per_atom": -2.419, "structure_is_from": "the Materials Project"}, {"formula": "Nd2Te3", "space_group": "Pnma", "share_of_atoms": 0.333, "formation_energy_eV_per_atom": -1.743, "structure_is_from": "the Materials Project"}], "energy_above_that_mixture_meV_per_atom": 2}, "measured": ["Measured at an unlisted temperature: a = 4.611 Å and c = 7.695 Å (Schleid and Klein, Zeitschrift für anorganische und allgemeine Chemie 627, 807, 2001; COD 1532177). The relaxed volume is 1.4% larger. In the measured cell, the relaxed fractional coordinates put every atom within 0.01 Å of its measured place.", "Measured: volume 28.33 Å³/atom (diffraction)."], "notes_on_the_results": {"notes": ["Through its 3 Te and 4 S, Nd shares edges with 12 Nd, and corners with 3 Nd.", "Learned potentials relaxed some other structures of this formula and put them higher, and DFT didn't calculate them. The nearest is in space group Immm, and is estimated to lie about 70 meV per atom higher.", "The relaxed crystal is itself among the listed phases, one from the Materials Project, and the Materials Project or the COD lists a sample in its space group.", "No moments survive from a start with parallel spins.", "The band gap is indirect, from Γ to K. The least direct gap lies at Γ.", "In VASP's r²SCAN, the gap with spin–orbit coupling is 1.80 eV, against 1.89 eV without it."]}, "run_times": {"relaxation_and_ground_state": ["Our DFT code, r²SCAN+rVV10 single point, 2 runs (5 atoms): 7 s (75 k-points, spin-polarised) and 9 s (320 k-points) on 4 vCPUs (AMD EPYC).", "Our DFT code, r²SCAN+rVV10 relaxation (5 atoms, 75 k-points, 5 steps): 10 s on 4 vCPUs (AMD EPYC).", "Our DFT code, r²SCAN+rVV10 single point with band energies, 2 runs (5 atoms, 75 k-points): 5 s (bands at 69 k-points) and 5 s (bands at 7 k-points) on 4 vCPUs (AMD EPYC)."]}}